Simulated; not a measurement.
{"formula": "Sr5Ga2Sn", "space_group": "I4/mcm", "property": "relaxed structure and formation energy", "method": {"name": "r²SCAN", "program": "dft", "known_error": "On alloys and other crystals with few anions or none in our tests, it missed measured formation enthalpies by 0.05 eV per atom and volumes by 1.5% on average. Its competing phases and elements may have used any of our builds. Put on one zero, their energies agreed within 0.13 meV per atom in nine of ten, but about one magnetic run in fifty ended in another state."}, "notes": ["A learned potential took the relaxation's first steps, and DFT finished it. No distortion of lower symmetry was looked for, except any that an order of spins or orbitals brings, so the crystal may be unstable against one.", "The values with spin–orbit coupling rest on a further run, with no atom moved and the spins started along c. All the others leave it out.", "The hull is built from a list of measured and predicted phases of these elements, in the same method. Most of those were relaxed by a learned potential and then loosely by DFT, which in a few left the potential's cell as it was.", "The states at the Fermi level are averaged over about 0.1 eV.", "A label such as Sr1 counts that element's sites, in the structure's order.", "The formation energy is relative to fcc Sr (ferromagnetic in r²SCAN, unlike the real metal; the moments lower that metal by about 8 meV per Sr atom), α-Ga and grey Sn.", "Our list of phases has no other structure of this formula, so none was compared.", "r²SCAN puts grey tin, the reference for Sn, about 0.1 eV per atom too far below white tin, the metal (against the real difference in Mehl et al., arXiv:2010.07168). So a metal's formation energy can be about 0.1 eV too high for each Sn atom, as our fit to measured intermetallics also finds, with a wide scatter. That changes its energy above the hull only where elemental Sn is a competing phase."], "caution": "Some of these results are doubtful; see the notes after them.", "structure": {"cell": {"a": 8.441, "c": 16.102}, "sites": [["Sr", "4c", 0, 0, 0], ["Sr", "16l", 0.1796, 0.6796, 0.1405], ["Ga", "8h", 0.3958, 0.8958, 0], ["Sn", "4a", 0, 0, 0.25]], "relaxed_in": "r²SCAN", "before_relaxation": {"source": "a calculated one from the Alexandria database", "space_group": "I4/mcm", "cell": {"a": 8.498, "c": 16.076}, "sites": [["Sr", "4c", 0, 0, 0], ["Sr", "16l", 0.1788, 0.6788, 0.1408], ["Ga", "8h", 0.3942, 0.8942, 0], ["Sn", "4a", 0, 0, 0.25]]}}, "values": {"formation_energy_eV_per_atom": -0.532, "energy_above_hull_meV_per_atom": 8, "cohesive_energy_eV_per_atom": 2.77, "band_gap_eV": 0.0, "states_at_fermi_level_per_eV_per_atom": 0.53, "unenhanced_sommerfeld_coefficient_mJ_per_K2_per_mol_of_atoms": 1.24, "density_g_per_cm3": 4.03, "volume_Å3_per_atom": 35.85, "magnetic_order": "ferromagnetic", "kind_of_order_is_decided_in_this_method": false, "net_moment_μB_per_formula_unit": 1.32, "formation_energy_with_spin_orbit_eV_per_atom": -0.533, "band_gap_with_spin_orbit_eV": 0.0, "states_at_fermi_level_with_spin_orbit_per_eV_per_atom": 0.53, "dimensions_of_bonding": 3, "is_polar": false, "nearest_neighbours_Å": {"Ga–Ga": 2.49, "Sr–Ga": 3.36, "Sr–Sn": 3.57}, "neighbours": {"Sr1": "4 Ga at 3.45 Å, 8 Sr at 3.84 Å and 2 Sn at 4.03 Å", "Sr2": "3 Ga (2 at 3.36 and 1 at 3.43 Å), 2 Sn at 3.57 Å and 8 Sr at 3.84 to 4.39 Å", "Ga": "1 Ga at 2.49 Å and 8 Sr (4 at 3.36, 2 at 3.43 and 2 at 3.45 Å)", "Sn": "10 Sr (8 at 3.57 and 2 at 4.03 Å)"}, "lowest_mixture_of_other_formulas": [{"formula": "Sr8Ga7", "space_group": "P2_13", "share_of_atoms": 0.536, "formation_energy_eV_per_atom": -0.481, "structure_is_from": "the Materials Project"}, {"formula": "Sr2Sn", "space_group": "Pnma", "share_of_atoms": 0.375, "formation_energy_eV_per_atom": -0.753, "structure_is_from": "the Materials Project"}, {"formula": "Sr", "share_of_atoms": 0.089}], "energy_above_that_mixture_meV_per_atom": 8}, "notes_on_the_results": {"notes": ["The relaxed crystal is itself among the listed phases, one from Alexandria.", "The magnetic order is undecided, since the lowest states are too close to rank with confidence. DFT often gives a metal weak moments that the real one lacks, so this one's may not be real."]}, "run_times": {"relaxation_and_ground_state": ["The learned potential PET-MAD, first guess at the structure, which DFT may not use (16 atoms): 10 s on 4 vCPUs (AMD EPYC).", "r²SCAN single point, 2 runs (16 atoms): 14 s (75 k-points, light settings) and 24 s (16 k-points, spin-polarised) on 4 vCPUs (AMD EPYC).", "r²SCAN single point, 7 runs (16 atoms, 75 k-points, spin-polarised, light settings): 10 to 35 s each on 16 vCPUs (AMD EPYC), summing to 2.5 min.", "r²SCAN relaxation, 6 runs (16 atoms): from 11 s (144 k-points, 2 steps) to 51 s (147 k-points, spin-polarised, 4 steps) on 16 vCPUs (AMD EPYC), summing to 2.6 min.", "r²SCAN single point with band energies (16 atoms, 147 k-points, bands at 61 k-points, spin-polarised): 39 s on 16 vCPUs (AMD EPYC).", "r²SCAN single point with density of states (16 atoms, 32 k-points, 256-point k-mesh for the density of states, spin-polarised): 20 s on 16 vCPUs (AMD EPYC).", "r²SCAN+SOC single point with density of states (16 atoms, 32 k-points, 256-point k-mesh for the density of states): 81 s on 16 vCPUs (AMD EPYC).", "Together these used 2.0 vCPU-hours."]}}